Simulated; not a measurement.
{"formula": "Ba2CeYO6", "space_group": "P2_1/c", "property": "magnetic ground state among collinear orders", "method": {"name": "r²SCAN", "program": "dft", "known_error": "On oxides and halides that come out as metals without a U in our tests, it told rightly whether a magnet has a net moment or is an antiferromagnet in 25 of 44, and gave moments to 32 of 38 that have no magnetic order. Its competing phases and elements may have used any of our builds. Put on one zero, their energies agreed within 0.13 meV per atom in nine of ten, but about one magnetic run in fifty ended in another state."}, "notes": ["The moments are spins alone, and a site's is that within a sphere whose radius is about 0.4 of its atom's shortest bond.", "A label such as O1 counts that element's sites, in the structure's order.", "r²SCAN leaves the 4f electron of trivalent Ce at the Fermi level, which can make an insulator a metal. A partly filled 4f shell has several states in r²SCAN, and a calculation can end in one that is up to 0.1 eV per atom above the lowest.", "Without a U, r²SCAN can turn an insulating oxide or halide with moments into a metal.", "r²SCAN can give a metal moments that are too large, or that the real one lacks, and can choose the wrong order."], "caution": "Some of these results are doubtful; see the notes after them.", "structure": {"cell": {"a": 6.217, "b": 6.186, "c": 10.733, "beta": 125.43}, "sites": [["Ba", "4e", 0.2434, 0.0183, 0.7505], ["Ce", "2a", 0, 0, 0], ["Y", "2d", 0.5, 0, 0.5], ["O", "4e", 0.1859, 0.2297, 0.4589], ["O", "4e", 0.2299, 0.7262, 0.4594], ["O", "4e", 0.3227, 0.014, 0.2484]], "relaxed_in": "r²SCAN", "starting_structure": "a calculated one from the Alexandria database"}, "values": {"magnetic_order": "ferromagnetic", "kind_of_order_is_decided_in_this_method": false, "net_moment_μB_per_formula_unit": 1.0, "magnetisation_T": 0.069, "site_moments_μB": {"Ce": 0.05, "O1": 0.16, "O2": 0.16, "O3": 0.17}, "spin_polarisation_at_fermi_level_percent": -100, "whole_band_gap_of_the_insulating_spin_eV": 2.92, "list_of_orders": [{"order": "parallel spins", "energy_meV_per_magnetic_atom": 0}, {"order": "parallel spins on O1, O2 and O3 with the smaller O1 opposed (0.2 μB on only 2/3 of the O)", "energy_meV_per_magnetic_atom": 1.5}, {"order": "parallel spins (0.2 μB on only 2/3 of the O)", "energy_meV_per_magnetic_atom": 1.6}]}, "ground_state": {"method": "r²SCAN", "program": "dft", "energy_above_hull_meV_per_atom": 83}, "notes_on_the_results": {"notes": ["By their coarse meshes of k-points, the list's energies can be several meV off.", "The polarisation is averaged over about 0.1 eV, and is negative since it favours the minority spin.", "The magnetic order is undecided, since the lowest states are too close to rank with confidence. One of them has a net moment of 0.4 μB per formula unit, and the values are for another.", "No state is clearly lower than this one, of those found from 65 collinear starts. The list's distances and energies, per O, are from rougher runs with fewer k-points, on the structure relaxed from parallel spins. With the full k-points, and relaxed only where that promised a gain, the best other state, which has no moments, lies 9.8 meV per O higher. The list leaves out further states, from +3.0 up. One rougher run, whose opposed spins are slight within the atomic spheres, ended 2.7 meV per O above parallel spins, and isn't counted among the other states. So parallel spins may lead by less or not at all.", "It is a half-metal, with its gap in the majority spin."]}}